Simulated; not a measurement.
{"material": "ZrAl₃ on AlN(0001)", "family": "contacts to nitride semiconductors", "design": {"semiconductor": "AlN", "face": "(0001)", "contact": "ZrAl3"}, "name": "ZrAl₃ on AlN(0001)", "semiconductor": "AlN", "semiconductor_face": "(0001)", "contact": "ZrAl3", "contact_structure": "relaxed from COD 2100751", "contact_space_group": "I4/mmm", "spin": "none, so any magnetic order is left out", "terminating_element": null, "segregated_element": null, "method": "Periodic cells of alternating semiconductor and contact, each with two interfaces and its own orientation of the contact, which takes the strain. The learned potential PET-MAD chose each cell's endings and arrangement. Our DFT code then relaxed all but the semiconductor's middle in r²SCAN (PAW, 480 eV). A barrier joins r²SCAN's Fermi level to the bulk's HSE06 band edges through the electrostatic potential in that middle, with spin–orbit coupling in the valence edge. It is the named face's, and the interface energy is the mean of that face's and the opposite one's. The interface energy is against the bulk semiconductor and the strained contact, whose strain energy is the learned potential's, at the chemical potentials given, which are in the middle of any range that is left free, and against the pure element for any added atoms. That with no reservoir has each cell at the potentials that favour it least, of those that the two crystals allow. A relaxation has settled once its forces are under 0.12 eV/Å and the next step promises under 0.03 eV, or once they are under 0.35 eV/Å and two steps have gained under 0.03 eV.", "check_against_measurements": {"summary": "This method failed its comparison with measurements on such contacts. Against published electron barriers of 13 contacts on GaN and AlN, it was 1.16 eV off (root mean square), though studies of n-type and p-type layers differ by more than that among themselves. Within one study, the difference between two contacts was 1.00 eV off, which is worse than the 0.42 eV of predicting none. AlGaN₂, BN, most compounds and interface energies are unchecked. That comparison came before the search was made to favour stoichiometric faces, and a rerun of most of its cases was still worse than predicting none. The calculated gaps of GaN and AlN are 3.15 and 5.61 eV, against a measured 3.43 (Liu et al., MRS Proceedings) and 6.02 (Physical Review B 82, 075208, 2010). So these values are this method's, and aren't known to be a real contact's.", "properties": {}}, "notes": ["on this polar face the barrier is rough, as the potential's slope in the semiconductor's middle is followed in a straight line to the face", "every interface is clean and at 0 K; the search lets the outer 3 to 4 Å of each crystal mix, which for a reactive metal can take up most or all of the contact, as that may be only 11 Å thick", "the search is short and can miss the lowest arrangement, and the barriers have no image lowering or band bending", "the k-mesh is shifted to leave out the zone's centre, so states at a band's very edge aren't sampled; a negative barrier means that the Fermi level lies in the band, and its size is rough", "VASP supplied the band edges' small steps from the k-mesh to the true extrema, and the spin–orbit shift", "in choosing the cells, any more or less N than a stoichiometric face has was priced at whichever end of the semiconductor's range of chemical potentials favours it least", "the search could add or remove outer atoms, so the element that meets the contact needn't be the one that usually ends this face"], "electron_barrier_eV": 2.72, "hole_barrier_eV": 2.89, "hse06_band_gap_eV": 5.61, "interface_energy_J_per_m2": 1.96, "interface_energy_with_no_reservoir_J_per_m2": 2.17, "values_are": "means over the cells", "cells_without_a_result": 0, "barrier_standard_error_eV": 0.23, "barrier_standard_error_is": "from these cells' scatter", "chemical_potentials_against_the_elements_eV": {"Al": -0.35, "N": -2.91, "Zr": -1.06}, "cells": [{"contact_face": "(001)", "contact_strains_percent": [-1.2, -4.9], "area_angstrom2": 75.2, "formula": "Al150N81Zr20", "electron_barrier_eV": 2.95, "hole_barrier_eV": 2.66, "interface_energy_J_per_m2": 1.85, "rough_electron_barrier_at_the_opposite_face_eV": 1.88, "k_mesh": [6, 2, 1], "largest_force_eV_per_angstrom": 0.02, "relaxation_settled": true, "thickest_mixed_layer_angstrom": 0.0, "contact_atoms": 89, "contact_atoms_over_3.6_angstrom_from_the_semiconductors": 70, "structure_from_the_learned_potential": {"lattice_angstrom": [[0.0, 5.38, 0.0], [-13.977, -2.69, 0.0], [5.94, -1.408, 42.722]], "species": ["Al", "Al", "Al", "Al", "Al", "Zr", "Zr", "Zr", "Zr", "Zr", "Al", "Al", "Al", "Al", "Al", "Al", "Al", "Al", "Al", "N", "N", "N", "N", "N", "N", "N", "N", "N", "Al", "Al", "Al", "Al", "Al", "Al", "Al", "Al", "Al", "N", "N", "N", "N", "N", "N", "N", "N", "N", "Al", "Al", "Al", "Al", "Al", "Al", "Al", "Al", "Al", "N", "N", "N", "N", "N", "N", "N", "N", "N", "Al", "Al", "Al", "Al", "Al", "Al", "Al", "Al", "Al", "N", "N", "N", "N", "N", "N", "N", "N", "N", "Al", "Al", "Al", "Al", "Al", "Al", "Al", "Al", "Al", "N", "N", "N", "N", "N", "N", "N", "N", "N", "Al", "Al", "Al", "Al", "Al", "Al", "Al", "Al", "Al", "N", "N", "N", "N", "N", "N", "N", "N", "N", "Al", "Al", "Al", "Al", "Al", "Al", "Al", "Al", "Al", "N", "N", "N", "N", "N", "N", "N", "N", "N", "Al", "Al", "Al", "Al", "Al", "Al", "Al", "Al", "Al", "N", "N", "N", "N", "N", "N", "N", "N", "N", "Al", "Al", "Al", "Al", "Al", "Al", "Al", "Al", "Al", "N", "N", "N", "N", "N", "N", "N", "N", "N", "Al", "Al", "Al", "Al", "Al", "Al", "Al", "Al", "Al", "Al", "Al", "Al", "Al", "Al", "Al", "Al", "Al", "Al", "Al", "Zr", "Zr", "Zr", "Al", "Al", "Zr", "Al", "Zr", "Al", "Al", "Al", "Al", "Al", "Al", "Al", "Al", "Al", "Al", "Al", "Al", "Al", "Al", "Al", "Al", "Al", "Zr", "Zr", "Zr", "Zr", "Zr", "Al", "Al", "Al", "Al", "Al", "Al", "Al", "Al", "Al", "Al", "Zr", "Zr", "Zr", "Zr", "Zr", "Al", "Al", "Al", "Al", "Al", "Al", "Al", "Al", "Al", "Al", "Al", "Al", "Al", "Al", "Al"], "cartesian_positions_angstrom": [[-7.949, -1.378, -14.488], [-5.136, 1.355, -14.442], [-10.691, 1.409, -14.486], [-13.506, -1.314, -14.446], [-2.331, 4.056, -14.407], [-10.718, -1.274, -14.397], [-7.923, 1.302, -14.388], [-5.153, 4.05, -14.313], [-13.482, 1.37, -14.312], [-2.33, 1.365, -14.284], [-9.319, -0.02, -12.268], [-12.282, -0.041, -12.224], [-6.367, 0.078, -12.221], [-3.423, -0.058, -12.179], [-1.245, 2.796, -12.173], [-11.234, 2.687, -12.178], [-4.245, 2.638, -12.161], [-0.436, 0.105, -12.163], [-7.397, 2.736, -12.171], [-9.317, -0.004, -10.339], [-10.912, 2.671, -10.309], [-7.72, 2.709, -10.298], [-12.416, -0.012, -10.29], [-6.218, 0.01, -10.284], [-4.601, 2.672, -10.266], [-3.14, -0.016, -10.261], [-0.06, 0.016, -10.266], [-1.518, 2.703, -10.254], [-9.314, 1.798, -9.726], [-10.866, -0.901, -9.683], [-12.468, 1.782, -9.669], [-7.767, -0.883, -9.67], [-4.679, 4.47, -9.649], [-3.065, 1.775, -9.639], [-6.173, 1.789, -9.652], [-13.961, -0.896, -9.636], [-1.588, 4.477, -9.627], [-9.316, 1.796, -7.835], [-10.865, -0.897, -7.807], [-12.434, 1.791, -7.795], [-7.769, -0.891, -7.797], [-4.668, 4.477, -7.776], [-6.204, 1.794, -7.783], [-3.092, 1.786, -7.769], [-13.97, -0.897, -7.768], [-1.561, 4.481, -7.76], [-10.87, 2.688, -7.188], [-7.768, 2.691, -7.182], [-9.319, 0.007, -7.181], [-12.416, -0.001, -7.164], [-4.653, 2.685, -7.156], [-6.217, -0.0, -7.161], [-0.003, 5.378, -7.153], [-3.114, -0.005, -7.147], [-1.547, 2.687, -7.145], [-12.418, -0.0, -5.282], [-9.319, 0.003, -5.294], [-10.868, 2.688, -5.298], [-6.216, -0.001, -5.28], [-7.769, 2.689, -5.294], [-3.11, -0.002, -5.269], [-4.659, 2.688, -5.276], [0.002, -0.002, -5.274], [-1.551, 2.688, -5.268], [0.004, 1.793, -4.668], [-10.868, -0.899, -4.675], [-12.42, 1.793, -4.672], [-7.769, -0.897, -4.675], [-9.319, 1.793, -4.674], [-4.663, 4.482, -4.667], [-6.216, 1.793, -4.672], [-1.553, 4.483, -4.666], [-3.107, 1.792, -4.665], [0.0, 1.793, -2.781], [-10.871, -0.897, -2.781], [-12.424, 1.793, -2.781], [-7.765, -0.897, -2.781], [-9.318, 1.793, -2.781], [-4.659, 4.483, -2.781], [-6.212, 1.793, -2.781], [-1.553, 4.483, -2.781], [-3.106, 1.793, -2.781], [-12.424, 0.0, -2.193], [-9.318, 0.0, -2.193], [-10.871, 2.69, -2.193], [-6.212, 0.0, -2.193], [-7.765, 2.69, -2.193], [-3.106, 0.0, -2.193], [-4.659, 2.69, -2.193], [0.0, 0.0, -2.193], [-1.553, 2.69, -2.193], [-12.424, 0.0, -0.294], [-9.318, 0.0, -0.294], [-10.871, 2.69, -0.294], [-6.212, 0.0, -0.294], [-7.765, 2.69, -0.294], [-3.106, 0.0, -0.294], [-4.659, 2.69, -0.294], [0.0, 0.0, -0.294], [-1.553, 2.69, -0.294], [0.0, 1.793, 0.294], [-10.871, -0.897, 0.294], [-12.424, 1.793, 0.294], [-7.765, -0.897, 0.294], [-9.318, 1.793, 0.294], [-4.659, 4.483, 0.294], [-6.212, 1.793, 0.294], [-1.553, 4.483, 0.294], [-3.106, 1.793, 0.294], [0.0, 1.793, 2.193], [-10.871, -0.897, 2.193], [-12.424, 1.793, 2.193], [-7.765, -0.897, 2.193], [-9.318, 1.793, 2.193], [-4.659, 4.483, 2.193], [-6.212, 1.793, 2.193], [-1.553, 4.483, 2.193], [-3.106, 1.793, 2.193], [-12.424, 0.0, 2.781], [-9.318, 0.0, 2.781], [-10.871, 2.69, 2.781], [-6.212, 0.0, 2.781], [-7.765, 2.69, 2.781], [-3.106, 0.0, 2.781], [-4.659, 2.69, 2.781], [0.0, 0.0, 2.781], [-1.553, 2.69, 2.781], [-12.422, 0.0, 4.687], [-9.32, -0.002, 4.687], [-10.871, 2.69, 4.688], [-6.21, -0.002, 4.686], [-7.765, 2.689, 4.688], [-3.106, -0.001, 4.686], [-4.659, 2.69, 4.688], [0.001, -0.002, 4.688], [-1.553, 2.688, 4.689], [0.002, 1.792, 5.264], [-10.872, -0.898, 5.268], [-12.422, 1.792, 5.267], [-7.765, -0.896, 5.262], [-9.32, 1.792, 5.263], [-4.658, 4.483, 5.266], [-6.211, 1.79, 5.262], [-1.554, 4.483, 5.263], [-3.108, 1.791, 5.264], [-6.209, 1.79, 7.173], [-1.553, 4.484, 7.173], [-13.974, -0.897, 7.175], [-9.321, 1.791, 7.174], [-7.764, -0.896, 7.173], [-3.109, 1.788, 7.176], [-12.42, 1.79, 7.181], [-4.658, -0.896, 7.181], [-10.872, -0.897, 7.183], [-7.764, 2.687, 7.731], [-1.555, 2.688, 7.734], [-13.974, 2.688, 7.742], [-4.66, 2.69, 7.743], [-9.317, -0.001, 7.747], [-6.213, -0.002, 7.749], [-10.869, 2.69, 7.752], [-12.426, -0.001, 7.756], [-3.104, -0.003, 7.753], [-7.761, 2.68, 9.625], [-1.563, 2.681, 9.631], [-13.972, 2.684, 9.647], [-4.664, 2.69, 9.657], [-9.318, -0.005, 9.659], [-6.217, -0.006, 9.667], [-10.862, 2.69, 9.672], [-3.097, -0.006, 9.677], [-12.433, -0.002, 9.681], [-6.22, 1.799, 10.249], [-3.106, 1.802, 10.251], [-9.302, 1.792, 10.254], [-0.021, 1.783, 10.256], [-1.54, 4.457, 10.263], [-7.77, -0.928, 10.262], [-12.428, 1.801, 10.267], [-10.865, -0.893, 10.274], [-4.661, -0.9, 10.278], [-6.158, 3.974, 12.862], [-9.014, -1.394, 12.879], [-3.391, 3.981, 12.885], [-0.562, 3.985, 12.9], [-11.78, -1.398, 12.926], [-0.59, 1.307, 12.951], [-11.755, 1.303, 12.952], [-8.975, 1.317, 12.967], [-3.387, 1.319, 12.967], [-6.171, 1.318, 12.972], [-7.573, -0.043, 15.087], [-1.986, -0.041, 15.095], [-13.161, -0.041, 15.116], [-7.575, 2.646, 15.052], [-1.984, 2.647, 15.056], [-10.37, 2.648, 15.123], [-13.164, 2.646, 15.071], [-4.779, 2.65, 15.125], [-4.78, -0.043, 15.075], [-10.372, -0.044, 15.081], [-0.589, 1.304, 17.351], [-11.765, 1.292, 17.361], [-6.18, 1.299, 17.35], [-3.379, 3.985, 17.354], [-8.971, -1.389, 17.353], [-0.584, 3.993, 17.354], [-11.768, -1.398, 17.364], [-6.178, 3.989, 17.356], [-3.381, 1.296, 17.355], [-8.968, 1.302, 17.355], [-1.984, -0.045, 19.522], [-13.164, -0.046, 19.533], [-7.577, -0.044, 19.526], [-4.781, 2.645, 19.528], [-10.37, 2.644, 19.538], [-13.164, 2.644, 19.658], [-10.368, -0.046, 19.66], [-4.78, -0.045, 19.655], [-1.982, 2.645, 19.655], [-7.576, 2.647, 19.656], [-3.381, 1.298, 21.733], [-0.58, 3.986, 21.74], [-8.975, 1.3, 21.749], [-6.181, 3.99, 21.738], [-11.762, -1.393, 21.749], [-3.382, 3.988, 21.733], [-0.581, 1.296, 21.74], [-8.975, -1.39, 21.749], [-6.183, 1.301, 21.738], [-11.765, 1.296, 21.75], [-4.78, -0.041, 23.816], [-1.978, 2.635, 23.818], [-10.367, -0.047, 23.856], [-7.577, 2.646, 23.84], [-13.157, 2.639, 23.841], [-1.98, -0.055, 23.911], [-13.161, -0.051, 23.93], [-7.575, -0.044, 23.93], [-4.78, 2.649, 23.91], [-10.368, 2.643, 23.944], [-3.38, 1.296, 26.092], [-0.58, 3.957, 26.11], [-8.969, 1.284, 26.147], [-6.18, 4.017, 26.107], [-11.768, -1.376, 26.147], [-3.379, 3.985, 26.081], [-0.584, 1.265, 26.119], [-8.972, -1.403, 26.149], [-6.176, 1.328, 26.116], [-11.763, 1.31, 26.15]]}, "structure_relaxed_in_r2scan": {"lattice_angstrom": [[0.0, 5.38, 0.0], [-13.977, -2.69, 0.0], [5.926, -1.397, 42.627]], "species": ["Al", "Al", "Al", "Al", "Al", "Zr", "Zr", "Zr", "Zr", "Zr", "Al", "Al", "Al", "Al", "Al", "Al", "Al", "Al", "Al", "N", "N", "N", "N", "N", "N", "N", "N", "N", "Al", "Al", "Al", "Al", "Al", "Al", "Al", "Al", "Al", "N", "N", "N", "N", "N", "N", "N", "N", "N", "Al", "Al", "Al", "Al", "Al", "Al", "Al", "Al", "Al", "N", "N", "N", "N", "N", "N", "N", "N", "N", "Al", "Al", "Al", "Al", "Al", "Al", "Al", "Al", "Al", "N", "N", "N", "N", "N", "N", "N", "N", "N", "Al", "Al", "Al", "Al", "Al", "Al", "Al", "Al", "Al", "N", "N", "N", "N", "N", "N", "N", "N", "N", "Al", "Al", "Al", "Al", "Al", "Al", "Al", "Al", "Al", "N", "N", "N", "N", "N", "N", "N", "N", "N", "Al", "Al", "Al", "Al", "Al", "Al", "Al", "Al", "Al", "N", "N", "N", "N", "N", "N", "N", "N", "N", "Al", "Al", "Al", "Al", "Al", "Al", "Al", "Al", "Al", "N", "N", "N", "N", "N", "N", "N", "N", "N", "Al", "Al", "Al", "Al", "Al", "Al", "Al", "Al", "Al", "N", "N", "N", "N", "N", "N", "N", "N", "N", "Al", "Al", "Al", "Al", "Al", "Al", "Al", "Al", "Al", "Al", "Al", "Al", "Al", "Al", "Al", "Al", "Al", "Al", "Al", "Zr", "Zr", "Zr", "Al", "Al", "Zr", "Al", "Zr", "Al", "Al", "Al", "Al", "Al", "Al", "Al", "Al", "Al", "Al", "Al", "Al", "Al", "Al", "Al", "Al", "Al", "Zr", "Zr", "Zr", "Zr", "Zr", "Al", "Al", "Al", "Al", "Al", "Al", "Al", "Al", "Al", "Al", "Zr", "Zr", "Zr", "Zr", "Zr", "Al", "Al", "Al", "Al", "Al", "Al", "Al", "Al", "Al", "Al", "Al", "Al", "Al", "Al", "Al"], "cartesian_positions_angstrom": [[-7.936, -1.376, -14.468], [-5.135, 1.387, -14.368], [-10.68, 1.447, -14.471], [-13.5, -1.305, -14.368], [-2.315, 4.076, -14.329], [-10.708, -1.228, -14.343], [-7.92, 1.301, -14.337], [-5.15, 4.085, -14.252], [-13.451, 1.38, -14.24], [-2.335, 1.387, -14.227], [-9.287, -0.035, -12.216], [-12.282, -0.023, -12.169], [-6.386, 0.053, -12.169], [-3.392, -0.018, -12.143], [-1.242, 2.77, -12.136], [-11.261, 2.696, -12.174], [-4.26, 2.675, -12.138], [-0.395, 0.093, -12.122], [-7.419, 2.755, -12.15], [-9.318, -0.006, -10.293], [-10.914, 2.662, -10.291], [-7.722, 2.714, -10.264], [-12.411, -0.017, -10.245], [-6.224, 0.018, -10.242], [-4.602, 2.67, -10.242], [-3.143, -0.018, -10.23], [-0.061, 0.02, -10.224], [-1.513, 2.709, -10.22], [-9.315, 1.798, -9.728], [-10.864, -0.911, -9.687], [-12.468, 1.779, -9.672], [-7.766, -0.879, -9.664], [-4.682, 4.47, -9.657], [-3.063, 1.777, -9.648], [-6.176, 1.796, -9.652], [-13.962, -0.893, -9.632], [-1.588, 4.482, -9.625], [-9.318, 1.798, -7.811], [-10.864, -0.901, -7.784], [-12.434, 1.791, -7.773], [-7.77, -0.891, -7.77], [-4.67, 4.478, -7.758], [-6.204, 1.797, -7.761], [-3.094, 1.788, -7.751], [-13.969, -0.896, -7.742], [-1.564, 4.482, -7.737], [-10.87, 2.687, -7.189], [-7.768, 2.692, -7.184], [-9.32, 0.007, -7.185], [-12.414, -0.001, -7.171], [-4.652, 2.688, -7.163], [-6.217, 0.001, -7.168], [-0.003, 5.378, -7.16], [-3.116, -0.003, -7.156], [-1.548, 2.688, -7.152], [-12.418, 0.0, -5.274], [-9.319, 0.004, -5.284], [-10.869, 2.689, -5.286], [-6.215, 0.0, -5.272], [-7.768, 2.69, -5.283], [-3.11, -0.001, -5.264], [-4.659, 2.689, -5.269], [0.001, -0.002, -5.266], [-1.551, 2.688, -5.261], [0.004, 1.793, -4.676], [-10.868, -0.898, -4.681], [-12.42, 1.793, -4.678], [-7.768, -0.896, -4.682], [-9.318, 1.794, -4.68], [-4.662, 4.482, -4.675], [-6.214, 1.794, -4.679], [-1.554, 4.483, -4.674], [-3.106, 1.792, -4.673], [0.0, 1.793, -2.781], [-10.871, -0.897, -2.781], [-12.424, 1.793, -2.781], [-7.765, -0.897, -2.781], [-9.318, 1.793, -2.781], [-4.659, 4.483, -2.781], [-6.212, 1.793, -2.781], [-1.553, 4.483, -2.781], [-3.106, 1.793, -2.781], [-12.424, 0.0, -2.193], [-9.318, 0.0, -2.193], [-10.871, 2.69, -2.193], [-6.212, 0.0, -2.193], [-7.765, 2.69, -2.193], [-3.106, 0.0, -2.193], [-4.659, 2.69, -2.193], [0.0, 0.0, -2.193], [-1.553, 2.69, -2.193], [-12.424, 0.0, -0.294], [-9.318, 0.0, -0.294], [-10.871, 2.69, -0.294], [-6.212, 0.0, -0.294], [-7.765, 2.69, -0.294], [-3.106, 0.0, -0.294], [-4.659, 2.69, -0.294], [0.0, 0.0, -0.294], [-1.553, 2.69, -0.294], [0.0, 1.793, 0.294], [-10.871, -0.897, 0.294], [-12.424, 1.793, 0.294], [-7.765, -0.897, 0.294], [-9.318, 1.793, 0.294], [-4.659, 4.483, 0.294], [-6.212, 1.793, 0.294], [-1.553, 4.483, 0.294], [-3.106, 1.793, 0.294], [0.0, 1.793, 2.193], [-10.871, -0.897, 2.193], [-12.424, 1.793, 2.193], [-7.765, -0.897, 2.193], [-9.318, 1.793, 2.193], [-4.659, 4.483, 2.193], [-6.212, 1.793, 2.193], [-1.553, 4.483, 2.193], [-3.106, 1.793, 2.193], [-12.424, 0.0, 2.781], [-9.318, 0.0, 2.781], [-10.871, 2.69, 2.781], [-6.212, 0.0, 2.781], [-7.765, 2.69, 2.781], [-3.106, 0.0, 2.781], [-4.659, 2.69, 2.781], [0.0, 0.0, 2.781], [-1.553, 2.69, 2.781], [-12.422, -0.005, 4.675], [-9.318, -0.007, 4.678], [-10.87, 2.686, 4.676], [-6.209, -0.007, 4.677], [-7.762, 2.685, 4.678], [-3.106, -0.006, 4.676], [-4.657, 2.686, 4.68], [0.002, -0.006, 4.679], [-1.553, 2.684, 4.679], [0.003, 1.789, 5.272], [-10.872, -0.902, 5.277], [-12.42, 1.785, 5.274], [-7.762, -0.901, 5.274], [-9.318, 1.787, 5.27], [-4.656, 4.479, 5.281], [-6.208, 1.785, 5.272], [-1.553, 4.479, 5.274], [-3.106, 1.784, 5.274], [-6.206, 1.777, 7.166], [-1.552, 4.475, 7.171], [-13.972, -0.904, 7.165], [-9.316, 1.782, 7.162], [-7.762, -0.905, 7.172], [-3.108, 1.774, 7.17], [-12.414, 1.778, 7.171], [-4.655, -0.904, 7.185], [-10.874, -0.907, 7.176], [-7.76, 2.674, 7.75], [-1.555, 2.676, 7.754], [-13.967, 2.68, 7.755], [-4.657, 2.676, 7.766], [-9.319, -0.009, 7.762], [-6.212, -0.01, 7.779], [-10.864, 2.678, 7.77], [-12.426, -0.011, 7.782], [-3.098, -0.013, 7.788], [-7.753, 2.662, 9.632], [-1.567, 2.666, 9.636], [-13.951, 2.676, 9.64], [-4.659, 2.672, 9.658], [-9.322, -0.012, 9.66], [-6.22, -0.016, 9.697], [-10.852, 2.674, 9.672], [-3.088, -0.025, 9.712], [-12.433, -0.016, 9.697], [-6.211, 1.798, 10.293], [-3.106, 1.794, 10.294], [-9.295, 1.785, 10.29], [-0.03, 1.769, 10.291], [-1.504, 4.441, 10.282], [-7.784, -0.948, 10.268], [-12.414, 1.791, 10.294], [-10.864, -0.915, 10.296], [-4.661, -0.93, 10.303], [-6.136, 3.984, 12.844], [-9.012, -1.391, 12.813], [-3.426, 4.011, 12.912], [-0.597, 4.024, 12.838], [-11.754, -1.349, 12.935], [-0.586, 1.346, 12.897], [-11.785, 1.357, 12.956], [-9.0, 1.342, 12.933], [-3.403, 1.364, 12.961], [-6.16, 1.348, 12.968], [-7.577, -0.022, 15.07], [-1.999, 0.002, 15.091], [-13.168, 0.011, 15.112], [-7.582, 2.666, 15.029], [-1.989, 2.69, 15.03], [-10.374, 2.703, 15.131], [-13.178, 2.7, 15.05], [-4.79, 2.694, 15.153], [-4.788, 0.002, 15.098], [-10.373, 0.01, 15.074], [-0.593, 1.352, 17.34], [-11.769, 1.337, 17.35], [-6.187, 1.34, 17.348], [-3.383, 4.028, 17.349], [-8.981, -1.345, 17.347], [-0.59, 4.04, 17.348], [-11.778, -1.354, 17.353], [-6.186, 4.028, 17.353], [-3.385, 1.339, 17.355], [-8.974, 1.347, 17.347], [-1.989, -0.005, 19.489], [-13.168, -0.007, 19.491], [-7.581, -0.004, 19.491], [-4.784, 2.682, 19.492], [-10.376, 2.682, 19.494], [-13.17, 2.683, 19.648], [-10.372, -0.007, 19.652], [-4.787, -0.008, 19.647], [-1.985, 2.685, 19.644], [-7.583, 2.685, 19.649], [-3.386, 1.336, 21.706], [-0.588, 4.026, 21.711], [-8.98, 1.338, 21.721], [-6.184, 4.026, 21.711], [-11.768, -1.356, 21.721], [-3.385, 4.025, 21.705], [-0.586, 1.336, 21.712], [-8.978, -1.351, 21.72], [-6.185, 1.337, 21.712], [-11.771, 1.333, 21.719], [-4.786, -0.007, 23.779], [-1.984, 2.676, 23.78], [-10.372, -0.01, 23.813], [-7.582, 2.682, 23.798], [-13.168, 2.675, 23.798], [-1.986, -0.015, 23.887], [-13.166, -0.014, 23.913], [-7.58, -0.008, 23.914], [-4.785, 2.683, 23.888], [-10.374, 2.679, 23.922], [-3.385, 1.331, 26.046], [-0.58, 3.995, 26.056], [-8.967, 1.312, 26.1], [-6.188, 4.05, 26.056], [-11.78, -1.333, 26.099], [-3.387, 4.021, 26.032], [-0.593, 1.296, 26.07], [-8.984, -1.376, 26.102], [-6.175, 1.368, 26.068], [-11.764, 1.354, 26.1]]}}, {"contact_face": "(101)", "contact_strains_percent": [4.8, 1.4], "area_angstrom2": 75.2, "formula": "Al119N81Zr12", "electron_barrier_eV": 2.49, "hole_barrier_eV": 3.12, "interface_energy_J_per_m2": 2.07, "rough_electron_barrier_at_the_opposite_face_eV": 2.14, "k_mesh": [4, 4, 1], "largest_force_eV_per_angstrom": 0.04, "relaxation_settled": true, "thickest_mixed_layer_angstrom": 0.0, "contact_atoms": 50, "contact_atoms_over_3.6_angstrom_from_the_semiconductors": 33, "structure_from_the_learned_potential": {"lattice_angstrom": [[-1.553, -8.069, 0.0], [9.318, 0.0, 0.0], [-1.008, -3.705, 35.03]], "species": ["Al", "Al", "Zr", "Zr", "Al", "Al", "Al", "Al", "Al", "Al", "Al", "Al", "Al", "Al", "N", "N", "N", "N", "N", "N", "N", "N", "N", "Al", "Al", "Al", "Al", "Al", "Al", "Al", "Al", "Al", "N", "N", "N", "N", "N", "N", "N", "N", "N", "Al", "Al", "Al", "Al", "Al", "Al", "Al", "Al", "Al", "N", "N", "N", "N", "N", "N", "N", "N", "N", "Al", "Al", "Al", "Al", "Al", "Al", "Al", "Al", "Al", "N", "N", "N", "N", "N", "N", "N", "N", "N", "Al", "Al", "Al", "Al", "Al", "Al", "Al", "Al", "Al", "N", "N", "N", "N", "N", "N", "N", "N", "N", "Al", "Al", "Al", "Al", "Al", "Al", "Al", "Al", "Al", "N", "N", "N", "N", "N", "N", "N", "N", "N", "Al", "Al", "Al", "Al", "Al", "Al", "Al", "Al", "Al", "N", "N", "N", "N", "N", "N", "N", "N", "N", "Al", "Al", "Al", "Al", "Al", "Al", "Al", "Al", "Al", "N", "N", "N", "N", "N", "N", "N", "N", "N", "Al", "Al", "Al", "Al", "Al", "Al", "Al", "Al", "Al", "N", "N", "N", "N", "N", "N", "N", "N", "N", "Al", "Al", "Al", "Al", "Al", "Al", "Al", "Al", "Al", "Al", "Al", "Zr", "Zr", "Al", "Al", "Zr", "Zr", "Al", "Al", "Al", "Al", "Al", "Al", "Al", "Al", "Al", "Al", "Zr", "Zr", "Al", "Al", "Zr", "Zr", "Al", "Al", "Al", "Al", "Al", "Al", "Al", "Al", "Al", "Al", "Zr", "Zr"], "cartesian_positions_angstrom": [[5.618, -7.018, -14.319], [6.312, -2.934, -14.277], [8.74, -1.465, -14.101], [7.905, -5.371, -14.106], [1.17, -4.02, -13.896], [4.319, -2.567, -12.35], [6.428, -0.5, -12.267], [2.914, -5.528, -12.249], [5.889, -5.189, -12.239], [1.541, -8.013, -12.174], [-1.388, -7.77, -12.146], [7.915, -3.144, -12.12], [1.463, -2.186, -12.126], [0.221, -5.607, -12.005], [4.631, -2.69, -10.387], [6.252, -0.073, -10.374], [6.144, -5.372, -10.323], [3.096, -5.396, -10.322], [7.777, -2.761, -10.257], [1.586, -8.066, -10.236], [-1.537, -8.009, -10.24], [1.53, -2.628, -10.258], [0.026, -5.377, -10.156], [4.64, -6.325, -9.718], [3.09, -3.585, -9.714], [4.677, -0.921, -9.696], [7.806, -0.924, -9.687], [6.168, -3.588, -9.685], [7.732, -6.228, -9.639], [0.028, -3.584, -9.605], [1.58, -6.287, -9.603], [1.567, -0.844, -9.607], [4.651, -6.297, -7.826], [3.105, -3.59, -7.821], [4.671, -0.909, -7.81], [7.772, -0.906, -7.803], [6.195, -3.588, -7.805], [7.746, -6.261, -7.767], [1.558, -0.883, -7.747], [1.564, -6.279, -7.742], [0.008, -3.58, -7.745], [6.217, -0.011, -7.18], [4.652, -2.693, -7.176], [6.19, -5.38, -7.172], [7.756, -2.694, -7.169], [3.117, -5.379, -7.17], [7.757, -8.062, -7.161], [1.563, -2.686, -7.155], [-0.002, -5.381, -7.153], [3.125, -0.004, -7.153], [-0.002, -5.383, -5.271], [3.113, -5.377, -5.284], [1.558, -2.691, -5.274], [-0.004, -0.0, -5.278], [6.203, -5.379, -5.286], [4.657, -2.691, -5.289], [1.561, -8.073, -5.273], [7.759, -2.691, -5.283], [4.66, -8.072, -5.292], [7.76, -6.275, -4.672], [1.556, -6.276, -4.674], [-0.001, -3.587, -4.674], [7.763, -0.898, -4.672], [4.658, -6.279, -4.672], [3.108, -3.587, -4.669], [1.554, -0.896, -4.672], [6.208, -3.587, -4.673], [4.662, -0.899, -4.671], [7.765, -6.276, -2.781], [1.553, -6.276, -2.781], [0.0, -3.586, -2.781], [7.765, -0.897, -2.781], [4.659, -6.276, -2.781], [3.106, -3.586, -2.781], [1.553, -0.897, -2.781], [6.212, -3.586, -2.781], [4.659, -0.897, -2.781], [0.0, -5.38, -2.193], [3.106, -5.38, -2.193], [1.553, -2.69, -2.193], [0.0, 0.0, -2.193], [6.212, -5.38, -2.193], [4.659, -2.69, -2.193], [1.553, -8.069, -2.193], [7.765, -2.69, -2.193], [4.659, -8.069, -2.193], [0.0, -5.38, -0.294], [3.106, -5.38, -0.294], [1.553, -2.69, -0.294], [0.0, 0.0, -0.294], [6.212, -5.38, -0.294], [4.659, -2.69, -0.294], [1.553, -8.069, -0.294], [7.765, -2.69, -0.294], [4.659, -8.069, -0.294], [7.765, -6.276, 0.294], [1.553, -6.276, 0.294], [0.0, -3.586, 0.294], [7.765, -0.897, 0.294], [4.659, -6.276, 0.294], [3.106, -3.586, 0.294], [1.553, -0.897, 0.294], [6.212, -3.586, 0.294], [4.659, -0.897, 0.294], [7.765, -6.276, 2.193], [1.553, -6.276, 2.193], [0.0, -3.586, 2.193], [7.765, -0.897, 2.193], [4.659, -6.276, 2.193], [3.106, -3.586, 2.193], [1.553, -0.897, 2.193], [6.212, -3.586, 2.193], [4.659, -0.897, 2.193], [0.0, -5.38, 2.781], [3.106, -5.38, 2.781], [1.553, -2.69, 2.781], [0.0, 0.0, 2.781], [6.212, -5.38, 2.781], [4.659, -2.69, 2.781], [1.553, -8.069, 2.781], [7.765, -2.69, 2.781], [4.659, -8.069, 2.781], [-0.009, -5.381, 4.688], [3.107, -5.388, 4.695], [1.55, -2.689, 4.679], [-0.0, 0.006, 4.694], [6.211, -5.383, 4.692], [4.664, -2.686, 4.697], [1.55, -8.07, 4.69], [7.769, -2.685, 4.693], [4.664, -8.066, 4.69], [7.76, -6.274, 5.282], [1.54, -6.276, 5.258], [0.004, -3.59, 5.257], [7.768, -0.89, 5.268], [4.665, -6.28, 5.274], [3.1, -3.587, 5.24], [1.548, -0.899, 5.261], [6.223, -3.593, 5.255], [4.663, -0.883, 5.256], [3.099, -3.589, 7.138], [0.013, -3.595, 7.164], [1.522, -6.272, 7.17], [6.236, -3.597, 7.169], [1.545, -0.905, 7.171], [4.668, -0.871, 7.174], [7.773, -0.883, 7.191], [4.667, -6.286, 7.211], [7.751, -6.267, 7.217], [4.663, -2.691, 7.646], [3.088, -5.381, 7.698], [7.794, -2.685, 7.715], [1.534, -8.065, 7.724], [1.556, -2.698, 7.739], [-0.016, -5.366, 7.77], [-1.539, -8.064, 7.777], [6.226, -0.01, 7.775], [6.202, -5.37, 7.79], [4.675, -2.692, 9.508], [3.063, -5.393, 9.591], [7.829, -2.675, 9.615], [1.521, -8.057, 9.629], [1.575, -2.728, 9.664], [-1.512, -8.052, 9.7], [-0.05, -5.353, 9.728], [6.238, -0.043, 9.777], [6.162, -5.34, 9.794], [4.592, -0.935, 10.165], [6.24, -3.465, 10.172], [3.174, -3.608, 10.171], [1.505, -6.272, 10.226], [4.569, -6.287, 10.276], [7.866, -0.927, 10.31], [1.596, -0.944, 10.324], [0.021, -3.561, 10.341], [7.745, -6.265, 10.37], [3.591, -1.937, 12.452], [2.851, -6.087, 12.508], [6.111, -0.452, 12.597], [5.412, -4.686, 12.63], [7.726, -2.989, 12.737], [7.063, -7.083, 12.953], [0.116, -5.456, 13.217], [0.874, -1.502, 13.39], [2.716, -3.935, 14.039], [1.938, -8.012, 14.14], [5.345, -2.483, 14.453], [4.601, -6.509, 14.553], [7.777, -0.934, 14.835], [7.049, -4.944, 14.838], [-0.595, -7.406, 15.258], [0.171, -3.423, 15.276], [1.941, -5.901, 15.883], [2.722, -1.871, 15.922], [5.329, -0.382, 16.446], [4.55, -4.376, 16.429], [6.183, -6.859, 16.776], [6.962, -2.84, 16.801], [-0.72, -5.287, 17.207], [0.038, -1.286, 17.195], [1.091, -7.83, 17.848], [1.904, -3.81, 17.762], [3.596, -6.28, 18.355], [4.397, -2.268, 18.383], [6.09, -4.742, 18.734], [6.88, -0.694, 18.719], [7.775, -7.218, 19.051], [8.664, -3.217, 19.18], [1.108, -5.632, 19.675], [1.838, -1.828, 19.657], [4.544, -0.166, 20.362], [3.755, -4.203, 20.408]]}, "structure_relaxed_in_r2scan": {"lattice_angstrom": [[-1.553, -8.069, 0.0], [9.318, 0.0, 0.0], [-0.947, -3.699, 34.987]], "species": ["Al", "Al", "Zr", "Zr", "Al", "Al", "Al", "Al", "Al", "Al", "Al", "Al", "Al", "Al", "N", "N", "N", "N", "N", "N", "N", "N", "N", "Al", "Al", "Al", "Al", "Al", "Al", "Al", "Al", "Al", "N", "N", "N", "N", "N", "N", "N", "N", "N", "Al", "Al", "Al", "Al", "Al", "Al", "Al", "Al", "Al", "N", "N", "N", "N", "N", "N", "N", "N", "N", "Al", "Al", "Al", "Al", "Al", "Al", "Al", "Al", "Al", "N", "N", "N", "N", "N", "N", "N", "N", "N", "Al", "Al", "Al", "Al", "Al", "Al", "Al", "Al", "Al", "N", "N", "N", "N", "N", "N", "N", "N", "N", "Al", "Al", "Al", "Al", "Al", "Al", "Al", "Al", "Al", "N", "N", "N", "N", "N", "N", "N", "N", "N", "Al", "Al", "Al", "Al", "Al", "Al", "Al", "Al", "Al", "N", "N", "N", "N", "N", "N", "N", "N", "N", "Al", "Al", "Al", "Al", "Al", "Al", "Al", "Al", "Al", "N", "N", "N", "N", "N", "N", "N", "N", "N", "Al", "Al", "Al", "Al", "Al", "Al", "Al", "Al", "Al", "N", "N", "N", "N", "N", "N", "N", "N", "N", "Al", "Al", "Al", "Al", "Al", "Al", "Al", "Al", "Al", "Al", "Al", "Zr", "Zr", "Al", "Al", "Zr", "Zr", "Al", "Al", "Al", "Al", "Al", "Al", "Al", "Al", "Al", "Al", "Zr", "Zr", "Al", "Al", "Zr", "Zr", "Al", "Al", "Al", "Al", "Al", "Al", "Al", "Al", "Al", "Al", "Zr", "Zr"], "cartesian_positions_angstrom": [[5.579, -7.013, -14.306], [6.291, -2.942, -14.251], [8.674, -1.474, -14.065], [7.863, -5.367, -14.061], [1.098, -4.029, -13.881], [4.296, -2.553, -12.295], [6.365, -0.476, -12.239], [2.878, -5.478, -12.177], [5.889, -5.169, -12.201], [1.541, -7.995, -12.155], [-1.384, -7.808, -12.132], [7.97, -3.117, -12.084], [1.546, -2.185, -12.145], [0.206, -5.639, -11.983], [4.64, -2.681, -10.349], [6.255, -0.058, -10.348], [6.136, -5.366, -10.3], [3.101, -5.386, -10.254], [7.775, -2.764, -10.229], [1.596, -8.064, -10.185], [-1.537, -8.01, -10.214], [1.531, -2.634, -10.24], [0.017, -5.376, -10.118], [4.639, -6.318, -9.701], [3.091, -3.573, -9.703], [4.682, -0.911, -9.688], [7.81, -0.923, -9.706], [6.169, -3.586, -9.678], [7.726, -6.228, -9.65], [0.034, -3.584, -9.601], [1.576, -6.286, -9.606], [1.572, -0.848, -9.623], [4.653, -6.298, -7.791], [3.108, -3.582, -7.787], [4.678, -0.908, -7.778], [7.772, -0.907, -7.791], [6.195, -3.589, -7.779], [7.743, -6.259, -7.751], [1.558, -0.884, -7.734], [1.563, -6.277, -7.72], [0.009, -3.578, -7.722], [6.224, -0.013, -7.179], [4.655, -2.691, -7.172], [6.192, -5.381, -7.172], [7.757, -2.692, -7.175], [3.115, -5.377, -7.175], [7.758, -8.062, -7.175], [1.563, -2.681, -7.16], [-0.003, -5.381, -7.164], [3.125, -0.004, -7.165], [-0.003, -5.382, -5.265], [3.113, -5.376, -5.274], [1.558, -2.69, -5.264], [-0.003, 0.0, -5.273], [6.204, -5.378, -5.274], [4.658, -2.69, -5.274], [1.562, -8.072, -5.266], [7.759, -2.69, -5.274], [4.662, -8.071, -5.278], [7.761, -6.276, -4.681], [1.556, -6.276, -4.684], [-0.001, -3.587, -4.683], [7.766, -0.898, -4.679], [4.658, -6.278, -4.678], [3.108, -3.586, -4.676], [1.555, -0.894, -4.682], [6.209, -3.586, -4.679], [4.663, -0.898, -4.678], [7.765, -6.276, -2.781], [1.553, -6.276, -2.781], [0.0, -3.586, -2.781], [7.765, -0.897, -2.781], [4.659, -6.276, -2.781], [3.106, -3.586, -2.781], [1.553, -0.897, -2.781], [6.212, -3.586, -2.781], [4.659, -0.897, -2.781], [0.0, -5.38, -2.193], [3.106, -5.38, -2.193], [1.553, -2.69, -2.193], [0.0, 0.0, -2.193], [6.212, -5.38, -2.193], [4.659, -2.69, -2.193], [1.553, -8.069, -2.193], [7.765, -2.69, -2.193], [4.659, -8.069, -2.193], [0.0, -5.38, -0.294], [3.106, -5.38, -0.294], [1.553, -2.69, -0.294], [0.0, 0.0, -0.294], [6.212, -5.38, -0.294], [4.659, -2.69, -0.294], [1.553, -8.069, -0.294], [7.765, -2.69, -0.294], [4.659, -8.069, -0.294], [7.765, -6.276, 0.294], [1.553, -6.276, 0.294], [0.0, -3.586, 0.294], [7.765, -0.897, 0.294], [4.659, -6.276, 0.294], [3.106, -3.586, 0.294], [1.553, -0.897, 0.294], [6.212, -3.586, 0.294], [4.659, -0.897, 0.294], [7.765, -6.276, 2.193], [1.553, -6.276, 2.193], [0.0, -3.586, 2.193], [7.765, -0.897, 2.193], [4.659, -6.276, 2.193], [3.106, -3.586, 2.193], [1.553, -0.897, 2.193], [6.212, -3.586, 2.193], [4.659, -0.897, 2.193], [0.0, -5.38, 2.781], [3.106, -5.38, 2.781], [1.553, -2.69, 2.781], [0.0, 0.0, 2.781], [6.212, -5.38, 2.781], [4.659, -2.69, 2.781], [1.553, -8.069, 2.781], [7.765, -2.69, 2.781], [4.659, -8.069, 2.781], [-0.01, -5.382, 4.677], [3.106, -5.389, 4.684], [1.551, -2.69, 4.668], [-0.001, 0.004, 4.683], [6.208, -5.384, 4.681], [4.663, -2.687, 4.685], [1.549, -8.072, 4.678], [7.768, -2.686, 4.682], [4.662, -8.067, 4.68], [7.758, -6.275, 5.288], [1.539, -6.278, 5.266], [0.005, -3.59, 5.266], [7.767, -0.89, 5.278], [4.664, -6.282, 5.286], [3.099, -3.588, 5.251], [1.547, -0.902, 5.273], [6.221, -3.593, 5.265], [4.661, -0.884, 5.268], [3.099, -3.591, 7.134], [0.013, -3.593, 7.157], [1.523, -6.276, 7.16], [6.23, -3.596, 7.164], [1.544, -0.91, 7.168], [4.663, -0.873, 7.171], [7.77, -0.887, 7.182], [4.664, -6.291, 7.205], [7.746, -6.269, 7.2], [4.657, -2.691, 7.677], [3.084, -5.384, 7.72], [7.794, -2.687, 7.736], [1.527, -8.066, 7.756], [1.558, -2.701, 7.779], [-0.019, -5.37, 7.783], [-1.539, -8.066, 7.797], [6.224, -0.018, 7.806], [6.2, -5.372, 7.81], [4.671, -2.683, 9.531], [3.067, -5.395, 9.592], [7.835, -2.676, 9.616], [1.51, -8.053, 9.642], [1.586, -2.736, 9.683], [-1.51, -8.045, 9.694], [-0.048, -5.36, 9.7], [6.24, -0.05, 9.783], [6.168, -5.339, 9.779], [4.579, -0.923, 10.196], [6.247, -3.457, 10.19], [3.18, -3.619, 10.24], [1.504, -6.267, 10.258], [4.577, -6.288, 10.29], [7.891, -0.93, 10.331], [1.585, -0.943, 10.4], [0.026, -3.576, 10.356], [7.747, -6.264, 10.375], [3.606, -1.946, 12.48], [2.852, -6.078, 12.512], [6.103, -0.44, 12.597], [5.413, -4.668, 12.639], [7.774, -2.988, 12.777], [7.057, -7.077, 12.963], [0.116, -5.443, 13.301], [0.873, -1.486, 13.393], [2.735, -3.946, 14.06], [1.929, -7.983, 14.139], [5.355, -2.456, 14.492], [4.606, -6.502, 14.561], [7.778, -0.93, 14.852], [7.039, -4.932, 14.864], [-0.61, -7.396, 15.288], [0.16, -3.407, 15.292], [1.969, -5.905, 15.918], [2.749, -1.862, 15.929], [5.331, -0.359, 16.448], [4.563, -4.377, 16.432], [6.183, -6.858, 16.801], [6.972, -2.828, 16.841], [-0.71, -5.276, 17.231], [0.065, -1.293, 17.22], [1.108, -7.844, 17.901], [1.929, -3.792, 17.752], [3.603, -6.269, 18.363], [4.386, -2.242, 18.406], [6.092, -4.752, 18.733], [6.88, -0.678, 18.725], [7.772, -7.208, 19.041], [8.679, -3.221, 19.198], [1.086, -5.58, 19.694], [1.83, -1.929, 19.791], [4.574, -0.129, 20.421], [3.797, -4.225, 20.421]]}}], "notes_on_the_results": {"notes": ["the search could add or remove atoms at the chemical potentials given, as if from a reservoir, and the interface energy includes what that gained; had the two crystals been their only source, with pure elements left over, the same cells would give 2.17 J/m², or less if those elements reacted in turn"]}, "run_times": ["structure search with the learned potential PET-MAD, 2 runs (212 to 251 atoms): 835 to 1,285 s each on 16 vCPUs (AMD EPYC).", "r²SCAN relaxation in our DFT code, 2 runs (212 to 251 atoms): 496 to 1,124 s each on 16 vCPUs (Intel Xeon).", "r²SCAN single point in our DFT code (251 atoms): 707 s on 16 vCPUs (AMD EPYC).", "r²SCAN single point in our DFT code (212 atoms): 209 s on 16 vCPUs (AMD EPYC)."]}